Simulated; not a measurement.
{"formula": "Ti8Co2Bi", "space_group": "C2/m", "property": "barrier to an atom's migration", "of": {"atom": "Ti", "mechanism": "vacancy", "path": "the easiest"}, "method": {"name": "r²SCAN in a supercell, on paths from nudged elastic bands in the learned potential PET-OMat", "program": "The DFT code, with UPET 0.3.1 and ASE 3.30 for the paths", "known_error": "For vacancies in eight pure metals in our tests, plain r²SCAN missed measured barriers by 0.12 eV on average."}, "notes": ["The barrier is the least energy, above the lowest form of one isolated vacancy, at which the hops that were found join into an endless path. The energy to make the vacancy, its binding to other defects, and zero-point motion are left out.", "The supercell has 66 atoms and repeats every 9.6 Å, with the crystal's lattice held. The vacancy is neutral, since the crystal is a metal.", "The potential's own figures and the size corrections come from structures that the learned potential PET-OMat relaxed and DFT didn't. The potential was trained on PBE.", "Only hops between Ti's own sites were tried, though in an alloy a path through another element's may be lower.", "Each energy has its own size correction, for the strain between the defect and its periodic copies, which the potential finds in a cell of 264 atoms.", "For such a defect a potential can be much farther from DFT than for a simple ion in a salt. PET-OMat takes no spins as input, and learned mostly from parallel ones.", "An element's sites are numbered in the order in which the structure lists them.", "The search follows a limited number of forms and hops, and can miss a lower path.", "Fixed settings of the search for hops, unless a run says otherwise: BFGS relaxes the defect's forms to 0.015 eV/Å or for 150 steps, whichever comes first. Each hop is first relaxed halfway along, in up to 5 of the roomiest ways past the atoms in between. Only hops that may bear on a barrier, and a few more, get a band, by one of those ways. Another way gets one only if its middle lies below that band's top, so a lower way can be missed. A band starts with 5 to 9 images between its ends, and has springs of 1 eV/Å² and the improved tangent. FIRE moves it to 0.3 eV/Å or for 25 steps, and then, with its top image climbing and looser limits for the others, to 0.04 eV/Å or for 80 steps. A band that passes a resting place is split there. A top image that hasn't settled is then moved on its own, by BFGS. A hop is given up if its ends relax to other places, if over 0.12 eV/Å is left on its top image, or if an atom jumps over 2.2 Å between images. In a larger cell BFGS relaxes each form and saddle to 0.01 eV/Å or for 110 steps, with a saddle kept from moving along its unstable mode, or along its band if none is found. It counts as lost there if its fastest atom's distance to one of its 4 nearest neighbours changes by over 0.3 Å. Any band still running 120 minutes into the search is stopped, and so is any relaxation at 180 minutes.", "Fixed settings of the denser bands in PET-OMat: up to 12 hops that still have no saddle, and may decide the easiest path or the barrier that was asked for, get such bands from two starts, and keep the lower. Those have 7 to 35 images between their ends, whatever number the run has set, and springs of 5 eV/Å². FIRE moves them whole for up to 250 steps, and only then do their top images climb, by BFGS. They are given up 220 minutes into the search, and in this potential the search's other two limits on time are 180 minutes longer than usual.", "Fixed settings of DFT's correction of a hop: it takes up to 10 quasi-Newton steps, which start from the potential's force constants and move no atom over 0.2 Å. They end once the next is predicted to change the energy by under 0.02 eV, or 0.06 after the last that is allowed, and that change is added. A saddle whose first forces reach 0.15 eV/Å (rms) is also tested by a step off it, if any step is left.", "The values leave out spin–orbit coupling.", "The remaining notes are on the crystal's structure and ground state.", "r²SCAN puts the magnetic metals Cr, Fe and Co too low in energy beside many of their compounds, so one that has been made can seem unstable, most of all where that element is among its competing phases.", "r²SCAN can give a metal moments that are too large, or that the real one lacks, and can choose the wrong order."], "caution": "The crystal's structure or ground state is in some doubt; see the notes after the results.", "values": {"barrier_eV": 0.26, "path_crosses_the_crystal": "along b", "hops_calculated_in_DFT": [{"between": "Ti2 and Ti2", "length_Å": 2.63, "saddle_above_the_lowest_form_eV": 0.26}], "neighbours_of_the_moving_atom": {"at_the_limiting_saddle": "2 Co at 2.45 Å and 6 Ti at 2.84 to 3.02 Å", "nearest_other_atom_there": "Ti at 3.37 Å", "nearest_Co_there_had_they_not_moved": "2.42 Å", "nearest_Co_when_it_is_on_its_lattice_site": "1 at 2.51 Å"}, "size_correction_in_the_barrier_eV": -0.01, "by_the_learned_potential_alone": {"barrier_eV": 0.15, "energies_along_the_limiting_hop_without_size_correction_eV": [0.0, 0.04, 0.11, 0.15, 0.13, 0.05, 0.0], "limiting_hop_bows_by_Å": 0.0}}, "structure": {"cell": {"a": 14.573, "b": 4.124, "c": 6.903, "beta": 118.11}, "sites": [["Ti", "4i", 0.0927, 0, 0.4752], ["Ti", "4i", 0.1872, 0, 0.9519], ["Ti", "4i", 0.3119, 0, 0.7073], ["Ti", "4i", 0.4489, 0, 0.2692], ["Co", "4i", 0.31, 0, 0.356], ["Bi", "2a", 0, 0, 0]], "relaxed_in": "r²SCAN", "starting_structure": "a calculated one from the Alexandria database"}, "ground_state": {"method": "r²SCAN", "program": "dft", "energy_above_hull_meV_per_atom": 53, "magnetic_order": "antiferromagnetic", "kind_of_order_is_decided_in_this_method": false}, "notes_on_the_results": {"notes": ["As the potential relaxes it, without DFT, the vacancy is lowest at Ti2. It is 0.41 eV higher at Ti4, 0.95 eV higher at Ti1 and 1.20 eV higher at Ti3.", "The supercell's net moment is 3.0 μB with the vacancy at rest, and 2.2 at the saddle, where the moving Ti has 0.5. Each was started from one pattern of spins, and other states of the spins or orbitals, which weren't searched, could shift the barrier. Hops that differ only in the spins of their two sites count as one, so another of them may be lower.", "On the potential's vacancy and saddle, r²SCAN found forces of 0.12 eV/Å (rms). Relaxing them in r²SCAN moved atoms by up to 0.09 Å. That took 1 step for the vacancy and 1 step for the saddle.", "Of 24 candidate hops, the potential has a finished band for 9. With no correction for the cell's size, it has the limiting hop's top at 0.15 eV. The lowest hops that this calculation left to the potential are one from Ti2 to Ti4, of 2.77 Å, with its top at 0.57 eV; one from Ti2 to Ti1, of 2.91 Å in the ac plane, at 1.09 eV; one from Ti4 to Ti1, of 2.80 Å, at 1.15 eV. Those with no finished band include one from Ti2 to Ti3, of 3.12 Å, whose roughly relaxed middle lies at 1.68 eV.", "No barrier is given for all three directions, since the lowest path that was found between Ti's own sites needs a hop of 3.07 Å, while Co's lie 2.37 Å from them, so that a cycle of jumps through those, which isn't tried, may be lower.", "In the supercell the potential has 0.15 eV for the saddle that limits its own easiest path, and on the same structures, with no atom moved, a second potential, MACE-MPA-0, has 0.15 eV.", "The remaining notes are on the crystal's structure and ground state.", "The magnetic order is undecided, since the lowest states are too close to rank with confidence."]}, "run_times": {"this_property": ["The learned potential PET-OMat, relaxations and nudged elastic bands for a vacancy's hops, then single points of the smaller cell in MACE-MPA-0 (65 atoms, at least 9 paths, minima and saddles relaxed again with 263 atoms): 3.3 min on 16 vCPUs (Intel Xeon).", "The learned potential PET-OMat, finite-difference Hessian to precondition DFT's steps, 2 runs (65 atoms): 44 s each on 4 vCPUs (AMD EPYC).", "r²SCAN single point, 4 runs (65 atoms, 63 k-points, spin-polarised): 7.2 to 13 min each on 16 vCPUs (Intel Xeon), summing to 41 min.", "Together these used 12 vCPU-hours."]}}